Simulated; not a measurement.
{"property": "migration barrier, by several methods", "host": "ZnTe", "host_structure": "zinc-blende", "defect": "interstitial Si", "charge": 0, "unpaired_electrons": 0, "definition": "The highest point of the lowest path that was found on which the guest can travel without end in at least one direction, counted from the defect's lowest form (a form is a relaxed local minimum), at a fixed charge and spin. As for diffusion in equilibrium, the path needn't pass through that form, though a guest that starts there has to get out of it first. The guest may take a host atom's site while that atom stays beside it (within 3.3 Å for the lowest form, unless the path has a lower one, and about 4.7 Å on the way, or 0.3 Å more in the larger cell). It leaves out the energy to form the defect, and any trapping at others. That path is r²SCAN's, for travel in all three dimensions, to within about 0.05 eV. A rough first look in r²SCAN tried the charges +4, +2 and 0. This one was taken as the lowest of those over part of the gap. It needn't be the stable one at a given Fermi level.", "in_every_method": "The structures are r²SCAN's, in fixed supercells on the host's r²SCAN lattice, and the other methods' values are at those. A method shares the doubts of those that it builds on. There is no zero-point, thermal or spin–orbit term, and the two functionals have no added dispersion term. The values are for supercells with no spin polarisation, and a state with opposite moments on two parts of the defect can be lower.", "check_against_measurements": "Only the two functionals were set against measurements of anything like this defect. The search can miss a lower form or path, which no later method would mend, and a measured barrier can include trapping or be along a harder direction.", "methods": [{"method": "r²SCAN", "program": "dft", "how": "Plane-wave PAW DFT, on the host's r²SCAN lattice, with the supercell fixed and all atoms free. Forms were relaxed from many starts and joined by climbing-image elastic bands, in r²SCAN at 420 eV, in 64 sites with 2×2×2 k-points. The search then went on from its low forms and hops in 128 sites with one mean-value k-point. In all it took 112 relaxations and 82 bands in r²SCAN. r²SCAN's barrier is from single points on the deciding structures, at 520 eV with 2×2×2 k-points. Those runs were made earlier, and aren't among the times below.", "known_error": "It missed 10 loosely measured barriers of interstitials, most in nitrides, by 0.43 eV on average (at worst 1.15 too low).", "barrier_eV": 0.7}, {"method": "HSE06", "program": "dft", "how": "r²SCAN's value, plus the change from r²SCAN to HSE06 in self-consistent single points, in 64 sites at 520 eV with 2×2×2 k-points.", "known_error": "With its own structures it did about as well as r²SCAN on those.", "barrier_eV": 0.63}, {"method": "RPA+ on r²SCAN's orbitals", "program": "dft", "how": "r²SCAN's value, plus the change from r²SCAN to exact exchange with random-phase correlation and a local short-range correction, evaluated once on r²SCAN's orbitals. That is for the whole cell of 64 sites at 500 eV, without the cores' correlation, at the one k-point (½, ½, 0).", "known_error": "It wasn't checked on this sort of defect, and was no nearer than r²SCAN to other guests' measured barriers. Another k-point moved its change by up to 0.24 eV in a test with a small gap, and by 0.03 or less in four others.", "barrier_eV": 0.61, "each_run_with_its_scf": ["44.9 minutes on 32 vCPUs, with 30 GiB", "41.0 minutes on 32 vCPUs, with 30 GiB"]}, {"method": "RPA+ on HSE06's orbitals", "program": "dft", "how": "HSE06's value, plus the change from HSE06 to exact exchange with random-phase correlation and a local short-range correction, evaluated once on HSE06's orbitals. That is for the whole cell of 64 sites at 500 eV, without the cores' correlation, at the one k-point (½, ½, 0).", "known_error": "It wasn't checked on this sort of defect, and was no nearer than r²SCAN to other guests' measured barriers. Other k-points moved its change by up to 0.05 eV in five hops in Si and Ge.", "barrier_eV": 0.61, "each_run_with_its_scf": ["54.9 minutes on 32 vCPUs, with 38 GiB", "57.7 minutes on 32 vCPUs, with 38 GiB"]}, {"method": "CCSD(T) embedded in RPA+", "program": "dft", "how": "The value in RPA+ on HSE06's orbitals, plus the change when coupled cluster with singles, doubles and perturbative triples replaces it for a region around the defect, in the same cell and at the same k-point. It keeps about 8 to 11 virtual natural orbitals for each occupied one, with an MP2 correction for more. The rest of the crystal stays in RPA+.", "known_error": "It wasn't checked on this sort of defect, and was no nearer than r²SCAN to other guests' measured barriers. A larger region or more virtual orbitals moved it by up to 0.03 eV in five simple closed-shell hops.", "why_null": "It wasn't run, since a region of whole shells, with all the nearest neighbours of the atoms that change, would have over about 48 occupied orbitals, the limit that was set for these machines' memory.", "barrier_eV": null}], "structures": {"about": "r²SCAN's places in the smaller cell, in Å, of the atoms near the change, at the minimum and then at the saddle, where like atoms are paired by nearness. The saddle needn't lie beside the minimum, so the arrows needn't show a single hop, and an atom's periodic image may be nearer to the guest than the place that is shown.", "unit_cell_ang": [[6.114, 0.0, 0.0], [0.0, 6.114, 0.0], [0.0, 0.0, 6.114]], "supercell_ang": [[0.0, 0.0, 12.228], [12.228, 0.0, 0.0], [0.0, 12.228, 0.0]], "atoms": ["Si 0.00 0.00 0.00 → 1.27 1.05 0.10", "Zn -0.35 -1.68 -1.66 → -0.94 -2.44 -2.42", "Zn -2.10 0.58 0.60 → -0.93 0.62 0.74", "Te 0.93 2.20 -1.03 → 0.99 2.85 -1.63", "Te -2.77 2.29 2.31 → -2.51 2.12 2.16", "Zn -0.93 3.60 -2.41 → -1.19 3.85 -2.63", "Te 0.91 -1.04 2.21 → 0.53 -1.17 2.31", "Te -2.98 -1.18 -1.15 → -2.42 -0.89 -0.88", "Zn 2.22 3.72 0.70 → 2.23 3.82 0.58", "Te 0.62 -4.01 -0.88 → 0.58 -4.01 -0.93", "Te 0.62 -0.91 -3.99 → 0.61 -0.90 -3.93", "Te -2.35 -3.90 -3.88 → -2.46 -3.97 -3.97", "Zn 2.31 0.58 -2.63 → 2.30 0.55 -2.46", "Te 3.71 2.14 2.16 → 3.55 2.06 2.09"]}, "run_times": ["r²SCAN single point, in the DFT code, 2 runs (65 atoms): 43 to 56 s each on 16 vCPUs (AMD EPYC).", "HSE06 single point, in the DFT code, 2 runs (65 atoms): 270 to 356 s each on 16 vCPUs (AMD EPYC).", "RPA+ single point on r²SCAN's orbitals, in the DFT code, 2 runs (65 atoms): 2,459 to 2,696 s each on 32 vCPUs (AMD EPYC).", "RPA+ single point on HSE06's orbitals, in the DFT code, 2 runs (65 atoms): 3,293 to 3,466 s each on 32 vCPUs (AMD EPYC, Intel Xeon)."]}